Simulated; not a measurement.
{"what": "Modifying a surface, as before an etch: N replaced by O, on bare TiN(100)", "coverage": "2 exchanges in the cell, which is 2.8 per nm², or 1/4 for each (1×1) cell of the unreconstructed face", "series": "The coverage changes, through 1, 2, 4, 6 and 8 in the cell.", "method": "Plane-wave PAW DFT in our DFT code, with a smooth cutoff centred on 570 eV, a shifted 4×4 mesh, a dipole correction, and Gaussian smearing of 0.2 eV, extrapolated to zero. Slabs and gases were relaxed in r²SCAN+rVV10. RPBE and rev-vdW-DF2 are single points on the r²SCAN+rVV10 structures and lattice, and of those only rev-vdW-DF2 has dispersion. The cell keeps the untreated lattice, so a modified layer can be strained. Energies have no zero-point, thermal or spin–orbit terms, and none is a barrier. Each slab's energy had a search for lower electronic states, spin-polarised ones included. Each gas is the lowest of a few shapes, in each functional's own lowest spin, which needn't be the measured ground state.", "starting_surface": "Ti₃₂N₃₂, over 71.4 Å². The slab was cut from the bulk crystal, with 4 atomic layers. The lowest 2 are held at the bulk's places.", "search": "Basin hopping with short anneals, on the learned potentials PET-MAD-XS and PET-MAD-S (1.6), which have no spin, tried 8,109 structures, with the added atoms on the surface, in its bonds and beneath it. The surface's own atoms could move, but none was added or lost beyond the exchange, which fixes only the net composition. A structure didn't count if a molecule had come off, if two like added atoms had bonded, if one lay among the held atoms, or if it stood over 6 Å above the starting top. DFT calculated 5 of them and relaxed 3, with PET-MAD-S choosing the optimiser's steps. DFT ranked them without spin, apart from the few that had a search for lower states. The lowest in this cell needn't be the real surface's form, nor one that it can reach.", "known_errors": "This surface's values haven't been checked against measurements. On elemental metals, r²SCAN+rVV10 overbound 14 measured adatoms by a mean 12% of their bonds (0.41 eV), and RPBE erred by 5%. Against nine measured enthalpies of reactions among main-group gases, the bare electronic energies were off by a mean 2% (0.16 eV) in r²SCAN+rVV10, 8% in RPBE, 5% in rev-vdW-DF2 and 2% in HSE06. Against four of tungsten's fluorides, which also lack spin–orbit coupling, r²SCAN+rVV10 overbound by a mean 7% (0.9 eV). Removal energies haven't been checked against measurements, and aren't etch rates. They can jump by several eV between coverages, with how well the hole heals. Of about 1,600 whose remaining atoms another calculation also reached, a fifth were over 10% lower with the rest in its lowest known form. RPBE's removal energies can be far below the others'. In one test each on Si, TiN and HfO₂, relaxing the slabs in RPBE at its own volume raised them by 1, 5 and 19% (up to 0.65 eV), which closed under a fifth of that difference. A second search, twice as hard and from another seed, ended over 0.05 eV a cell above or below the first in 3 of 78 plain overlayers, and in 33 of 76 rebuilt layers. Those 33 differed by a median 3% of the mean reaction energy (0.04 eV), and four by over 10%. On the same structures and one k-point, VASP differed from our DFT code by a mean 0.7% in both 173 reaction energies (0.01 eV) and 100 removal energies (0.03 eV). We relaxed six structures on this face again in r²SCAN+rVV10, on a slab with two more free layers. That raised their mean reaction energies by 1 to 5% (0.05 to 0.13 eV), and moved their changes of the work function by at most 4%.", "lowest_structure_in_r²SCAN+rVV10": "The added atoms lie on the surface, and break none of its back bonds.", "reaction_energies_eV (negative is downhill)": [{"reaction": "N(surface) + H₂O(g) + 1/2 H₂(g) → O(surface) + NH₃(g)", "mean_from_the_starting_surface": {"r²SCAN+rVV10": -0.52, "RPBE": -0.47, "rev-vdW-DF2": -0.51}, "methods_on_its_sign": "they agree", "mean_from_1_to_2_in_the_cell": {"r²SCAN+rVV10": -0.46, "RPBE": -0.4, "rev-vdW-DF2": -0.45}}, {"reaction": "N(surface) + 1/2 O₂(g) → O(surface) + 1/2 N₂(g)", "mean_from_the_starting_surface": {"r²SCAN+rVV10": -2.01, "RPBE": -2.02, "rev-vdW-DF2": -2.09}, "methods_on_its_sign": "they agree"}], "taking_off_an_atom": {"about": "The energy to take one atom of the surface into the gas, alone or with ligands from within 5 Å. PET-MAD-S ranked up to 12 unlike atoms that have enough within that reach, mostly with only their own and the nearest others, and DFT relaxed what the easiest of those left behind. That had no further search, so each value is an upper bound on its reaction's energy in this cell. A lone atom was taken from a modified site. Bonds and moves are net changes, since a like atom can drop into the hole. Only these products were tried.", "from_this_surface": [{"leaves_as": "Ti(g)", "its_unpaired_electrons_in_r²SCAN+rVV10": 4, "energy_eV": {"r²SCAN+rVV10": 7.24, "RPBE": 6.84, "rev-vdW-DF2": 7.94}, "methods_on_the_sign": "they agree", "bonds_cut": {"Ti–N": 3, "Ti–O": 2}, "atoms_tried": 2, "largest_move_of_the_rest_Å": 0.17}, {"leaves_as": "TiO₂(g)", "its_unpaired_electrons_in_r²SCAN+rVV10": 0, "energy_eV": {"r²SCAN+rVV10": 10.62, "RPBE": 8.16, "rev-vdW-DF2": 10.12}, "methods_on_the_sign": "they agree", "bonds_cut": {"Ti–N": 3, "Ti–O": 8}, "its_ligands": "It had 2 of its 2 ligands already.", "atoms_tried": 3, "largest_move_of_the_rest_Å": 0.17}, {"leaves_as": "NO(g)", "its_unpaired_electrons_in_r²SCAN+rVV10": 1, "energy_eV": {"r²SCAN+rVV10": 10.39, "RPBE": 8.55, "rev-vdW-DF2": 9.92}, "methods_on_the_sign": "they agree", "bonds_cut": {"Ti–N": 5, "Ti–O": 5}, "its_ligands": "It had none of its 1 ligand, and took 1 from other atoms.", "atoms_tried": 2, "largest_move_of_the_rest_Å": 0.14}], "from_the_starting_surface": [{"leaves_as": "Ti(g)", "its_unpaired_electrons_in_r²SCAN+rVV10": 4, "energy_eV": {"r²SCAN+rVV10": 8.52, "RPBE": 8.07, "rev-vdW-DF2": 9.17}, "methods_on_the_sign": "they agree", "bonds_cut": {"Ti–N": 5}, "atoms_tried": 1, "largest_move_of_the_rest_Å": 0.13}]}, "the_modified_layer": {"about": "All in r²SCAN+rVV10, as means over each group. For the surface's own atoms, two numbers are the values before and after the modification. Bonds are judged by distance. A back bond joins two of the starting surface's atoms, other than H and terminal groups, and counts as broken once it's 25% longer or another atom has gone into it. ICOHP (more negative for a stronger covalent bond, and not a bond energy) and the bond order ICOBI come from our DFT code's own, still provisional projection, and compare only between bonds of the same elements. Bader's charges are left out where their basins are in doubt. Löwdin's depend on the projection, and show only trends.", "added_atoms": [{"atoms": "2 O, bonded to 5 Ti", "height_over_those_Å": 0.54, "Bader_charge_e": -1.45, "Löwdin_charge_e": -0.86, "O–Ti": {"length_Å": 2.209, "range_Å": [2.19, 2.24], "ICOHP_eV": -2.35, "ICOBI": 0.32}}], "lowest_and_highest_added_atom_over_the_starting_top_Å": [-0.02, -0.02], "mean_distance_to_the_nearest_like_added_atom_Å": {"O": 2.9}, "the_surface's_atoms": [{"atoms": "6 Ti, bonded to 1 O of the added atoms", "rise_Å": -0.01, "Bader_charge_e": [1.82, 1.79], "change_of_Löwdin_charge_e": -0.01, "back_bonds_an_atom": {"before": 5.3, "kept": 4.3, "lost_in_the_exchange": 1.0}, "kept_back_bonds": {"to": "N", "length_Å": [2.095, 2.077], "ICOHP_eV": [-3.38, -3.52], "ICOBI": [0.524, 0.547]}}, {"atoms": "2 Ti, bonded to 2 O of the added atoms", "rise_Å": 0.0, "Bader_charge_e": [1.84, 1.82], "change_of_Löwdin_charge_e": 0.01, "back_bonds_an_atom": {"before": 5.0, "kept": 3.0, "lost_in_the_exchange": 2.0}, "kept_back_bonds": {"to": "N", "length_Å": [2.074, 2.009], "ICOHP_eV": [-3.61, -4.17], "ICOBI": [0.597, 0.701]}}], "broken_back_bonds_in_the_cell": 0}, "levels_eV": {"work_function_before_and_after": {"r²SCAN+rVV10": [2.8, 2.61], "RPBE": [2.63, 2.44], "rev-vdW-DF2": [3.19, 3.03]}, "its_change": {"r²SCAN+rVV10": -0.19, "RPBE": -0.19, "rev-vdW-DF2": -0.15}}, "other_structures": {"others_that_r²SCAN+rVV10_relaxed_to_within_0.01_to_0.2_eV_a_cell": 1, "some_with_other_sites_or_bonds (which needn't be the next lowest)": [{"r²SCAN+rVV10_energy_above_this_one_eV_a_cell": 0.61, "added_atoms": "1 O bonded to 5 Ti; 1 O bonded to 6 Ti, with at least one of those over 0.6 Å above it. Broken bonds of the surface's own: 0."}]}, "structure": {"about": "Relaxed in r²SCAN+rVV10, in Cartesian Å, and without its 32 deepest atoms.", "cell": [[8.449, 0.0, 0.0], [0.0, 8.449, 0.0], [0.0, 0.0, 26.0]], "added": ["O 8.42 2.08 8.36", "O 6.37 0.03 8.36"], "others": ["N 6.35 4.22 8.42", "N 8.44 6.34 8.42", "N 4.23 2.10 8.42", "N 2.10 0.01 8.42", "N 2.10 4.21 8.41", "N 4.24 6.35 8.41", "Ti 2.21 2.13 8.23", "Ti 0.02 4.32 8.23", "Ti 6.32 6.24 8.23", "Ti 4.13 8.43 8.23", "Ti 4.21 4.24 8.23", "Ti 2.13 6.32 8.23", "Ti 0.10 8.35 8.23", "Ti 6.24 2.21 8.23", "N 8.45 0.00 6.24", "N 6.34 2.11 6.24", "N 2.11 2.11 6.24", "N 0.00 4.22 6.24", "N 6.34 6.34 6.24", "N 4.23 8.45 6.24", "Ti 6.34 4.22 6.23", "Ti 8.44 6.34 6.23", "Ti 2.11 0.01 6.23", "Ti 4.23 2.11 6.23", "N 4.22 4.23 6.23", "N 2.12 6.33 6.23", "Ti 2.10 4.22 6.21", "Ti 4.23 6.35 6.21", "Ti 6.34 0.01 6.17", "Ti 8.44 2.10 6.17"]}, "run_times": ["r²SCAN+rVV10 relaxation of the starting surface in our DFT code, with other functionals' single points (64 atoms): 906 s on 16 vCPUs (AMD EPYC).", "r²SCAN+rVV10 relaxations of a gas in our DFT code, with other functionals' single points, 8 runs (1 to 4 atoms): 29 to 800 s each on 8 vCPUs (AMD EPYC).", "relaxations with the treatment undone, on the learned potential PET-MAD-S (1.6): 45 s on 32 vCPUs (AMD EPYC).", "r²SCAN+rVV10 relaxations of the surfaces that products leave behind, in our DFT code, with other functionals' single points, 2 runs (61 to 63 atoms): 399 to 2,354 s each on 32 vCPUs (AMD EPYC).", "basin hopping on the learned potentials PET-MAD-XS and PET-MAD-S (1.6), 2 runs (64 atoms): 744 to 836 s each on 16 vCPUs (AMD EPYC).", "r²SCAN+rVV10 relaxations of a coverage's candidates in our DFT code, with other functionals' single points (64 atoms): 996 s on 32 vCPUs (AMD EPYC)."]}